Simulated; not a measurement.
{"series": "Guests put into the same voids of amorphous W₂N, in which only the guest changes", "guest": "Nb", "host": "amorphous W₂N", "what": "One extra Nb atom, put in turn into each cell's roomiest void and the roomiest that lies 4.5 Å or more from that, and the lowest way that was found out of the place in which it comes to rest. That can be the site of a host atom, which it has pushed away. These are single hops, often uphill or with neighbours moving too, and not a path across the film.", "method": "Plane-wave PAW DFT in our DFT code, in neutral cells at the host's own lattice, with a Gaussian smearing of 0.1 eV and no vibrational terms. r²SCAN relaxed the atoms to about 0.025 eV/Å, and ran climbing-image elastic bands to 0.06, at the one k-point (¼, ¼, ¼) and without the program's default test that a top has only one unstable direction. Its energies are single points with a search for lower electronic states, on a shifted 2×2×2 mesh, with a smooth cutoff centred on 510 eV, and are extrapolated to no smearing. PBEsol and RPBE have the same structures, scaled to the host's volume in that functional, with no relaxation or search of their own, so a very low barrier can come out negative. They start from r²SCAN's state, or for a foreign guest from V to Ni afresh, with a moment on it.", "search": "The learned potential PET-MAD-S 1.6 let the guest fall, up to six times, to any lower state that it found within 2 Å or behind a barrier under 0.3 eV. It then pulled it in up to 16 directions until it rested in a well 2 Å or more away, and relaxed up to six of those paths. r²SCAN ran up to four of the lowest. From r²SCAN's start, another learned potential then made bands to up to 32 points around the guest, and r²SCAN ran up to three of the lowest. Where r²SCAN met a lower start, both searches proposed again from there, for up to six rounds in all. r²SCAN's lowest band from the last start that moves the guest 1.8 Å or more is given, with any that ends in a well preferred. In 2 of the voids a like guest's result pointed to a much lower path or site, so its path, or its whole structure with this guest in its place, was tried too, with more rounds from any lower start. ", "definitions": "The solution energy is the cell's with the guest, less the host's and that of an atom of the guest's element. Where the host relaxed to a lower state once the guest was taken out, that state is the reference (host_settled_by_eV). The barrier is the path's top over its start, and the top over the element is the sum of those two. Any settling of the glass along the path counts in its top and end. An element's reference is its crystal, relaxed in each functional: body-centred cubic Nb. A rate is (kT/h) exp(−barrier/kT), with that prefactor assumed, for a guest that is already at the start. It ignores the hop back, and so is no rate of diffusion. Neighbours lie within 0.45 Å of the sum of the two covalent radii. Charges and volumes are Bader's, and are null where the program warned of unstable basins at or beside the guest, and for Be, whose charges proved erratic. Moments are Hirshfeld's, and in a host that is otherwise no magnet a small one on the cell alone may be an artefact. atoms_near lists those within 3.6 Å of the guest, by their x, y and z from it in Å. band is at the one k-point, and gives each image's distance of the guest from its start in Å, and its energy in eV. Of the other bands, an unfinished one was usually stopped as too high, so its top is no saddle, and one to no well ends under 0.05 eV below its top. band's_warnings are the program's own codes. estimated_change_at_a_relaxed_volume_eV comes from the pressures and the bulk modulus, and isn't included in any value.", "lab_check": "This missed its check. It rests on three loose measurements of Cu's activation energy, with a mark of 25% on average. The last probably includes the energy of solution, and our mean top over the element is 58% under it. We found no value that we could use for amorphous Ta–N, Ta–Si–N, Ti–Si–N, W–N or a carbide. In 32 scored cases in metallic glasses the same barrier was on average 53% off, and too low in all. So these single hops' barriers and rates shouldn't be taken for those of long-range diffusion. No solution energy was checked.", "known_errors": "Sites differ, so in nitrides and carbides a case's mean solution energy has a standard error of about 0.24 eV (34% of its typical size), and its mean barrier one of 0.23 eV (18%). In other hosts those are 0.16 eV (26%) and 0.18 eV (16%). A missed path leaves a barrier too high, and a missed site leaves a solution energy too high and usually its barrier too low. A settling of the glass that no run exposed counts as binding, and leaves a solution energy too low. The later rounds of the search lowered the first round's top by over 0.1 eV in 161 of 791 voids. In 5% of hops the motion across the top is chiefly the host's, so the barrier of the guest's own step may differ. In 15 cases, a search twice as hard from another seed moved 90 solution energies by a mean of 0.24 eV (31% of their mean size): 22 down and 14 up by over 0.1 eV, and at worst by 2.0. It moved 88 barriers by a mean of 0.29 eV (22% of their mean size): 22 down and 24 up by over 0.1 eV, and at worst by 2.5. It moved those 15 cases' mean barriers by a mean of 0.16 eV (12% of their mean size). Going from the one k-point to the mesh moved 1309 barriers of voids and vacancies by a mean of 0.05 eV (5% of their mean size), and a 3×3×3 mesh then moved 16 voids' barriers by a mean of 0.02 eV (1% of their mean size). VASP's r²SCAN, on the same structures, differed from 23 barriers by a mean of 0.005 eV (0.5% of their mean size). The test of a top's order left 13 voids' barriers unchanged, 12 of them in metallic glasses. Three more, in trial cells of nitrides, gave no comparison, as the repeat found a lower start. No larger cell was tried.", "the_host": {"cells": "3 periodic cells with no surface, chosen from four or five for a low energy and no strong Bragg peak, though so small a cell can be partly ordered or demixed. Learned potentials quenched them from the melt (PET-MAD-S 1.6 at about 300 K/ps), with springs to keep hot anions from pairing. The learned PET-MAD-S 1.6 annealed each briefly and kept whichever of 520 or more local disturbances, swaps of unlike atoms among them, lowered it, and r²SCAN relaxed it to about zero stress. Such a glass can still settle further, and a deposited film can be more porous, less pure or crystalline.", "atoms_in_a_cell": {"N": 36, "W": 72}, "in_r²SCAN_without_spin": {"density_g_cm3": 16.05, "one_cell's_rough_bulk_modulus_GPa": 280, "states_at_the_Fermi_level_per_eV_and_atom": 0.44, "mean_Bader_charges_e": {"N": -1.51, "W": 0.76}}}, "over_the_voids": {"solution_energy_eV": {"count": 6, "mean": {"r²SCAN": -0.68, "PBEsol": -0.98, "RPBE": -0.45}, "r²SCAN's_range": [-1.39, -0.17], "r²SCAN's_standard_error": 0.17, "methods'_agreement_beyond_0.05_eV": {"on_each_member's_sign": {"agree": 5, "disagree": 1}, "on_each_pair's_order": {"agree": 11, "disagree": 2, "too_close_to_tell": 2}}}, "barrier_eV": {"count": 6, "mean": {"r²SCAN": 1.41, "PBEsol": 1.46, "RPBE": 1.3}, "r²SCAN's_range": [1.06, 1.84], "r²SCAN's_standard_error": 0.12, "methods'_agreement_beyond_0.05_eV": {"on_each_member's_sign": {"agree": 6, "disagree": 0}, "on_each_pair's_order": {"agree": 12, "disagree": 1, "too_close_to_tell": 2}}}, "top_over_the_element_eV": {"count": 6, "mean": {"r²SCAN": 0.73, "PBEsol": 0.48, "RPBE": 0.85}, "r²SCAN's_range": [-0.24, 1.08], "r²SCAN's_standard_error": 0.2, "methods'_agreement_beyond_0.05_eV": {"on_each_member's_sign": {"agree": 5, "disagree": 0, "too_close_to_tell": 1}, "on_each_pair's_order": {"agree": 10, "disagree": 2, "too_close_to_tell": 3}}}}, "voids": [{"cell": 1, "solution_energy_eV": {"r²SCAN": -1.39, "PBEsol": -1.86, "RPBE": -1.12}, "barrier_eV": {"r²SCAN": 1.15, "PBEsol": 1.21, "RPBE": 1.09}, "top_over_the_element_eV": {"r²SCAN": -0.24, "PBEsol": -0.66, "RPBE": -0.03}, "end_over_start_eV": {"r²SCAN": 0.32, "PBEsol": 0.41, "RPBE": 0.25}, "log10_of_the_hop's_rate_per_s": {"100 °C": {"r²SCAN": -2.6, "PBEsol": -3.4, "RPBE": -1.9, "spread": 1.5}, "400 °C": {"r²SCAN": 4.5, "PBEsol": 4.1, "RPBE": 5.0, "spread": 0.9}}, "in_r²SCAN": {"start's_distance_from_the_void_Å": 0.3, "at_the_start": {"neighbours": {"N": {"count": 5, "shortest_Å": 1.98, "mean_Å": 2.31}, "W": {"count": 10, "shortest_Å": 2.81, "mean_Å": 3.09}}, "charge_e": 1.66, "volume_Å³": 12.3, "moment_μB": 0.0, "atoms_near": "N 0.90 1.71 0.44; N 1.07 -0.30 -1.83; N 1.53 -1.37 0.71; N -1.60 1.48 -1.21; N -0.79 -2.50 -0.88; W -0.45 0.72 -2.68; W -2.60 1.23 0.49; W -2.58 -1.35 -0.35; W 0.29 -1.99 2.14; W 2.68 -1.05 -0.97; W -0.55 2.66 1.46; W -2.00 -0.55 2.29; W 2.01 1.71 -1.61; N -2.13 -0.75 -2.32; N -0.19 -0.31 3.30; W 0.41 -2.36 -2.55; W 1.15 -3.32 -0.18"}, "host_atoms_displaced_over_1_Å_at_the_start": {}, "rise_in_the_cell's_pressure_on_insertion_GPa": 0.27, "estimated_change_at_a_relaxed_volume_eV": {"solution_energy": 0.0, "barrier": -0.01}, "at_the_top": {"neighbours": {"N": {"count": 4, "shortest_Å": 2.02, "mean_Å": 2.17}, "W": {"count": 12, "shortest_Å": 2.75, "mean_Å": 3.24}}, "charge_e": 1.63, "volume_Å³": 13.2, "moment_μB": 0.0, "atoms_near": "N 0.11 1.93 -0.59; N -0.82 -0.10 1.96; N 0.81 -2.00 -0.11; N 0.24 -0.53 -2.30; W -0.57 -2.29 1.41; W 1.97 -1.25 -1.61; W -1.36 2.51 0.69; W 1.31 1.46 -2.33; N 1.41 1.37 2.33; W 1.62 2.67 0.79; W 0.85 -0.40 3.08; W -2.77 -0.70 1.51; W 2.37 -2.01 1.34; W -1.21 0.40 -3.22; W -3.29 1.09 -0.25; N -2.44 1.40 -2.05"}, "moving_most_across_the_top": "the guest", "at_the_end": {"neighbours": {"N": {"count": 4, "shortest_Å": 2.06, "mean_Å": 2.11}, "W": {"count": 9, "shortest_Å": 2.75, "mean_Å": 2.98}}, "charge_e": 1.65, "volume_Å³": 12.1, "moment_μB": 0.0}, "jump_Å": 2.0, "neighbours_left_behind": 9, "other_atoms_that_moved_over_1_Å": [], "band": [[0.0, 0.0], [0.1, 0.45], [0.3, 0.44], [0.4, 0.58], [1.1], [1.7, 0.57], [2.0, 0.22], [2.0, 0.2]], "other_bands'_tops_eV": ["2.65", "2.97 (unfinished)", "3.05 (unfinished)", "3.08 (unfinished)", "3.97 (unfinished)"], "moved_with_spin": false, "rise_in_the_cell's_pressure_from_start_to_top_GPa": 0.44}}, {"cell": 1, "solution_energy_eV": {"r²SCAN": -0.17, "PBEsol": -0.59, "RPBE": 0.08}, "barrier_eV": {"r²SCAN": 1.06, "PBEsol": 0.83, "RPBE": 0.92}, "top_over_the_element_eV": {"r²SCAN": 0.89, "PBEsol": 0.24}, "end_over_start_eV": {"r²SCAN": 0.34, "PBEsol": 0.59, "RPBE": 0.28}, "log10_of_the_hop's_rate_per_s": {"100 °C": {"r²SCAN": -1.4, "PBEsol": 1.6, "RPBE": 0.4, "spread": 3.0}, "400 °C": {"r²SCAN": 5.2, "PBEsol": 6.9, "RPBE": 6.2, "spread": 1.7}}, "in_r²SCAN": {"start's_distance_from_the_void_Å": 0.5, "at_the_start": {"neighbours": {"N": {"count": 4, "shortest_Å": 2.15, "mean_Å": 2.21}, "W": {"count": 10, "shortest_Å": 2.73, "mean_Å": 3.14}}, "charge_e": 1.53, "volume_Å³": 12.8, "moment_μB": 0.0}, "host_atoms_displaced_over_1_Å_at_the_start": {"W": 1}, "rise_in_the_cell's_pressure_on_insertion_GPa": 0.59, "estimated_change_at_a_relaxed_volume_eV": {"solution_energy": -0.01, "barrier": 0.0}, "at_the_top": {"neighbours": {"N": {"count": 4, "shortest_Å": 2.16, "mean_Å": 2.39}, "W": {"count": 10, "shortest_Å": 2.77, "mean_Å": 3.13}}, "charge_e": 1.37, "volume_Å³": 14.1, "moment_μB": 0.0}, "moving_most_across_the_top": "the guest", "at_the_end": {"neighbours": {"N": {"count": 4, "shortest_Å": 2.14, "mean_Å": 2.17}, "W": {"count": 11, "shortest_Å": 2.67, "mean_Å": 3.08}}, "charge_e": 1.53, "volume_Å³": 12.9, "moment_μB": 0.0}, "jump_Å": 2.06, "neighbours_left_behind": 7, "other_atoms_that_moved_over_1_Å": ["N 1.0"], "band": [[0.0, 0.0], [0.1, 0.27], [0.3, 0.71], [0.8, 1.05], [1.2, 1.0], [1.7, 0.75], [1.9, 0.5], [2.1, 0.29]], "other_bands'_tops_eV": ["1.23 (unfinished)", "2.71 (unfinished)"], "moved_with_spin": false, "rise_in_the_cell's_pressure_from_start_to_top_GPa": -0.18}}, {"cell": 2, "solution_energy_eV": {"r²SCAN": -0.44, "PBEsol": -0.28, "RPBE": -0.13}, "barrier_eV": {"r²SCAN": 1.32, "PBEsol": 1.27, "RPBE": 1.09}, "top_over_the_element_eV": {"r²SCAN": 0.87, "PBEsol": 0.99, "RPBE": 0.96}, "end_over_start_eV": {"r²SCAN": 0.09, "PBEsol": 0.08, "RPBE": -0.1}, "log10_of_the_hop's_rate_per_s": {"100 °C": {"r²SCAN": -4.9, "PBEsol": -4.3, "RPBE": -1.9, "spread": 3.0}, "400 °C": {"r²SCAN": 3.3, "PBEsol": 3.6, "RPBE": 5.0, "spread": 1.7}}, "in_r²SCAN": {"start's_distance_from_the_void_Å": 0.9, "at_the_start": {"neighbours": {"N": {"count": 7, "shortest_Å": 2.09, "mean_Å": 2.22}, "W": {"count": 11, "shortest_Å": 2.83, "mean_Å": 3.18}}, "charge_e": 2.04, "volume_Å³": 10.3, "moment_μB": 0.0}, "host_atoms_displaced_over_1_Å_at_the_start": {"N": 1}, "rise_in_the_cell's_pressure_on_insertion_GPa": 2.45, "estimated_change_at_a_relaxed_volume_eV": {"solution_energy": -0.1, "barrier": -0.1}, "at_the_top": {"neighbours": {"N": {"count": 4, "shortest_Å": 2.02, "mean_Å": 2.13}, "W": {"count": 10, "shortest_Å": 2.71, "mean_Å": 3.07}}, "charge_e": 1.59, "volume_Å³": 12.1, "moment_μB": 0.0}, "moving_most_across_the_top": "W, 5.5 Å from the guest", "at_the_end": {"neighbours": {"N": {"count": 4, "shortest_Å": 2.16, "mean_Å": 2.27}, "W": {"count": 10, "shortest_Å": 2.67, "mean_Å": 3.03}}, "charge_e": 1.42, "volume_Å³": 12.7, "moment_μB": 0.0}, "jump_Å": 2.19, "neighbours_left_behind": 7, "other_atoms_that_moved_over_1_Å": ["N 2.0", "N 1.5", "W 1.2", "N 1.1", "W 1.1"], "band": [[0.0, 0.0], [0.5, 0.88], [1.0, 0.65], [1.2, 0.59], [1.3, 1.21], [1.3, 1.13], [1.7], [1.9, 1.36], [2.0, 1.28], [2.1, 0.62], [2.2, 0.16]], "other_bands'_tops_eV": ["1.90 (unfinished)", "3.46 (unfinished)", "5.05 (unfinished)", "5.15 (unfinished)"], "moved_with_spin": false}}, {"cell": 2, "took_the_site_of_a_host_atom": "W", "solution_energy_eV": {"r²SCAN": -0.45, "PBEsol": -0.75, "RPBE": -0.5}, "barrier_eV": {"r²SCAN": 1.53, "PBEsol": 1.89, "RPBE": 1.65}, "top_over_the_element_eV": {"r²SCAN": 1.08, "PBEsol": 1.14, "RPBE": 1.15}, "end_over_start_eV": {"r²SCAN": 1.24, "PBEsol": 1.64, "RPBE": 1.32}, "log10_of_the_hop's_rate_per_s": {"100 °C": {"r²SCAN": -7.8, "PBEsol": -12.6, "RPBE": -9.3, "spread": 4.8}, "400 °C": {"r²SCAN": 1.7, "PBEsol": -1.0, "RPBE": 0.8, "spread": 2.7}}, "in_r²SCAN": {"start's_distance_from_the_void_Å": 2.1, "at_the_start": {"neighbours": {"N": {"count": 4, "shortest_Å": 2.01, "mean_Å": 2.13}, "W": {"count": 10, "shortest_Å": 2.73, "mean_Å": 3.06}}, "charge_e": 1.53, "volume_Å³": 12.1, "moment_μB": 0.0, "atoms_near": "N -1.35 0.74 -1.29; N 1.93 -0.85 -0.34; N 0.35 2.09 0.32; N -0.07 -0.24 2.23; W -1.15 -1.87 1.63; W -0.70 1.68 2.09; W -2.13 -1.12 -1.54; W 1.26 -2.56 0.48; W 2.46 0.57 -1.58; W -0.01 2.12 -2.18; W 2.77 -0.21 1.41; W -2.59 1.87 -0.04; W 0.52 -2.34 -2.33; N -2.86 -2.03 0.49"}, "host_atoms_displaced_over_1_Å_at_the_start": {"N": 3, "W": 2}, "rise_in_the_cell's_pressure_on_insertion_GPa": 3.36, "estimated_change_at_a_relaxed_volume_eV": {"solution_energy": -0.19, "barrier": -0.07}, "at_the_top": {"neighbours": {"N": {"count": 4, "shortest_Å": 2.04, "mean_Å": 2.19}, "W": {"count": 10, "shortest_Å": 2.72, "mean_Å": 3.07}}, "charge_e": 1.49, "volume_Å³": 12.8, "moment_μB": 0.0}, "moving_most_across_the_top": "the guest", "at_the_end": {"neighbours": {"N": {"count": 3, "shortest_Å": 2.04, "mean_Å": 2.11}, "W": {"count": 11, "shortest_Å": 2.7, "mean_Å": 3.08}}, "charge_e": 1.36, "volume_Å³": 12.7, "moment_μB": 0.0}, "jump_Å": 2.38, "neighbours_left_behind": 7, "other_atoms_that_moved_over_1_Å": ["W 1.4", "W 1.3", "W 1.1"], "band": [[0.0, 0.0], [0.1, 0.54], [0.1, 0.62], [0.2, 0.34], [0.4, 0.7], [1.8], [2.4, 1.36]], "other_bands'_tops_eV": ["2.65", "2.28 (to no well)", "2.91 (unfinished)"], "proposed_paths_that_gave_no_band": 2, "moved_with_spin": false, "rise_in_the_cell's_pressure_from_start_to_top_GPa": 0.57}}, {"cell": 3, "doubts": ["Some of these results are doubtful; see the notes after them."], "solution_energy_eV": {"r²SCAN": -0.81, "PBEsol": -1.21, "RPBE": -0.48}, "barrier_eV": {"PBEsol": 1.54, "RPBE": 1.46}, "top_over_the_element_eV": {"PBEsol": 0.32, "RPBE": 0.98}, "end_over_start_eV": {"PBEsol": 1.55, "RPBE": 1.48}, "log10_of_the_hop's_rate_per_s": {"100 °C": {"r²SCAN": -8.3, "PBEsol": -7.9, "RPBE": -6.8, "spread": 1.5}, "400 °C": {"r²SCAN": 1.4, "PBEsol": 1.6, "RPBE": 2.2, "spread": 0.8}}, "in_r²SCAN": {"start's_distance_from_the_void_Å": 2.6, "at_the_start": {"neighbours": {"N": {"count": 4, "shortest_Å": 2.04, "mean_Å": 2.09}, "W": {"count": 10, "shortest_Å": 2.73, "mean_Å": 3.05}}, "charge_e": 1.61, "volume_Å³": 12.0, "moment_μB": 0.0, "atoms_near": "N 0.52 -1.93 -0.44; N -0.33 1.14 -1.69; N 1.33 -0.16 1.64; N -2.03 0.70 0.08; W -2.01 -0.30 1.82; W -2.00 0.02 -1.92; W 2.53 1.26 0.61; W 2.24 -1.83 0.64; W 0.28 1.41 2.65; W 0.33 2.85 -1.10; W -0.76 -2.83 0.96; W -0.82 -2.35 -1.87; N 0.39 -1.07 -3.08; W -1.86 2.59 0.92; W 0.37 -1.68 3.04; N -0.74 -0.12 3.44"}, "host_atoms_displaced_over_1_Å_at_the_start": {"N": 2, "W": 2}, "rise_in_the_cell's_pressure_on_insertion_GPa": 0.81, "estimated_change_at_a_relaxed_volume_eV": {"solution_energy": -0.01, "barrier": -0.02}, "at_the_top": {"neighbours": {"N": {"count": 5, "shortest_Å": 1.99, "mean_Å": 2.15}, "W": {"count": 8, "shortest_Å": 2.61, "mean_Å": 3.0}}, "charge_e": 1.75, "volume_Å³": 11.4, "moment_μB": 0.0}, "moving_most_across_the_top": "the guest", "at_the_end": {"neighbours": {"N": {"count": 5, "shortest_Å": 1.99, "mean_Å": 2.12}, "W": {"count": 7, "shortest_Å": 2.6, "mean_Å": 2.91}}, "charge_e": 1.77, "volume_Å³": 11.1, "moment_μB": 0.0}, "jump_Å": 2.24, "neighbours_left_behind": 8, "other_atoms_that_moved_over_1_Å": [], "band": [[0.0, 0.0], [0.2, 0.29], [0.8, 0.97], [1.3, 0.7], [1.4, 0.57], [1.6, 1.17], [2.0, 1.61], [2.2, 1.52]], "other_bands'_tops_eV": ["1.61", "1.74 (unfinished)", "3.03 (unfinished)", "3.72 (unfinished)"], "moved_with_spin": false, "rise_in_the_cell's_pressure_from_start_to_top_GPa": 0.56}, "notes_on_the_results": {"doubts": ["The end lies under 0.05 eV below the top, on the band or in the single points, so the guest may fall straight back."]}}, {"cell": 3, "took_the_site_of_a_host_atom": "W", "doubts": ["Some of these results are doubtful; see the notes after them."], "solution_energy_eV": {"r²SCAN": -0.81, "PBEsol": -1.15, "RPBE": -0.56}, "barrier_eV": {"r²SCAN": 1.84, "PBEsol": 2.02, "RPBE": 1.59}, "top_over_the_element_eV": {"r²SCAN": 1.03, "PBEsol": 0.86, "RPBE": 1.04}, "end_over_start_eV": {"r²SCAN": 0.31, "PBEsol": 0.68, "RPBE": 0.3}, "log10_of_the_hop's_rate_per_s": {"100 °C": {"r²SCAN": -11.9, "PBEsol": -14.3, "RPBE": -8.6, "spread": 5.7}, "400 °C": {"r²SCAN": -0.6, "PBEsol": -1.9, "RPBE": 1.2, "spread": 3.1}}, "host_settled_by_eV": {"r²SCAN": 1.14}, "in_r²SCAN": {"start's_distance_from_the_void_Å": 2.5, "at_the_start": {"neighbours": {"N": {"count": 4, "shortest_Å": 2.09, "mean_Å": 2.23}, "W": {"count": 11, "shortest_Å": 2.73, "mean_Å": 3.06}}, "volume_Å³": 12.6, "moment_μB": 0.0}, "host_atoms_displaced_over_1_Å_at_the_start": {"N": 2, "W": 1}, "rise_in_the_cell's_pressure_on_insertion_GPa": 0.91, "estimated_change_at_a_relaxed_volume_eV": {"solution_energy": -0.04, "barrier": -0.21}, "at_the_top": {"neighbours": {"N": {"count": 4, "shortest_Å": 2.08, "mean_Å": 2.16}, "W": {"count": 6, "shortest_Å": 2.58, "mean_Å": 2.77}}, "charge_e": 1.47, "volume_Å³": 12.2, "moment_μB": 0.0}, "moving_most_across_the_top": "W, 2.6 Å from the guest", "at_the_end": {"neighbours": {"N": {"count": 5, "shortest_Å": 2.01, "mean_Å": 2.16}, "W": {"count": 11, "shortest_Å": 2.75, "mean_Å": 3.15}}, "charge_e": 1.77, "volume_Å³": 11.6, "moment_μB": 0.0}, "jump_Å": 4.49, "neighbours_left_behind": 12, "other_atoms_that_moved_over_1_Å": ["W 1.8", "N 1.2"], "band": [[0.0, 0.0], [0.3, 0.15], [1.6, 0.88], [1.7, 0.86], [1.5, 0.91], [1.9, 1.5], [2.3, 1.71], [2.5, 1.39], [2.4, 0.99], [3.4, 1.64], [4.5, 0.18]], "other_bands'_tops_eV": ["2.18", "2.20 (unfinished)", "2.97 (unfinished)", "3.76 (unfinished)"], "moved_with_spin": false, "rise_in_the_cell's_pressure_from_start_to_top_GPa": 2.27}, "notes_on_the_results": {"doubts": ["The host settled by 1.1 eV around this guest, so its cell is no longer quite the one that other guests met."]}}], "run_times": ["a search for paths on the learned potential PET-MAD-S 1.6 (109 atoms): 4,472 s on 16 vCPUs (AMD EPYC).", "r²SCAN relaxations and elastic bands in our DFT code, for a guest in a void, 6 runs (109 atoms): 1,263 to 3,574 s each on 16 vCPUs (AMD EPYC, AMD EPYC 9755, Intel Xeon).", "searches for saddles and their ends with a learned potential, and not DFT, 7 runs (109 atoms): 71 to 189 s each on one shared H100.", "r²SCAN relaxations and elastic bands in our DFT code, for a guest in a void, 11 runs (109 atoms): 27 to 106 s each on one H100.", "searches for lower electronic states, and single points in r²SCAN, PBEsol and RPBE, in our DFT code, 7 runs (108 to 109 atoms): 44 to 111 s each on one H100.", "a search for paths on the learned potential PET-MAD-S 1.6, 2 runs (109 atoms): 1,098 to 1,430 s each on 4 vCPUs (AMD EPYC, Intel Xeon).", "r²SCAN relaxation of an element's crystal in our DFT code (1 atoms): 9 s on 8 vCPUs (AMD EPYC).", "PBEsol relaxation of an element's crystal in our DFT code (1 atoms): 7 s on 8 vCPUs (AMD EPYC).", "RPBE relaxation of an element's crystal in our DFT code (1 atoms): 6 s on 8 vCPUs (AMD EPYC).", "searches for lower electronic states, and single points in r²SCAN, PBEsol and RPBE, in our DFT code, 3 runs (108 atoms): 32 to 42 s each on one H200."]}